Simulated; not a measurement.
{"formula": "Li2ZrF6", "space_group": "P2_1/c", "property": "spin–orbit splittings at the band edges", "method": {"name": "r²SCAN with spin–orbit coupling", "program": "dft", "known_error": "In our tests on 11 semiconductors with no atom heavier than tellurium, r²SCAN's split-off energies were typically 5% under the measured ones (in Carrier and Wei, arXiv:cond-mat/0403409), while its gaps are usually too narrow, and its spin splittings have had only one test against measurement (Sakano et al., arXiv:1205.3005)."}, "notes": ["The bands, and so the gap, were made self-consistent with spin–orbit coupling, with no atom moved.", "The crystal has an inversion, which with time reversal keeps every level twofold, so no band's spins are split.", "Coordinates of k are in the reciprocal axes of the conventional cell.", "The remaining notes are on the crystal's structure and ground state.", "The measured crystal that matches it was made under high pressure, and may be only metastable at normal pressure.", "The gap of a halide in r²SCAN is typically 25 to 35% too narrow, by our tests."], "structure": {"cell": {"a": 7.444, "b": 4.904, "c": 10.898, "beta": 107.04}, "sites": [["Li", "4e", 0.0369, 0.0339, 0.1601], ["Li", "4e", 0.4078, 0.0021, 0.8057], ["Zr", "4e", 0.2547, 0.0115, 0.5015], ["F", "4e", 0.0454, 0.7292, 0.0428], ["F", "4e", 0.1024, 0.6343, 0.8237], ["F", "4e", 0.2472, 0.1388, 0.902], ["F", "4e", 0.249, 0.2582, 0.1546], ["F", "4e", 0.3993, 0.7296, 0.1541], ["F", "4e", 0.4549, 0.686, 0.9259]], "relaxed_in": "r²SCAN", "starting_structure": "a measured one from the Crystallography Open Database"}, "values": {"r²SCAN_gap_without_the_coupling_eV": 7.05, "r²SCAN_gap_with_the_coupling_eV": 7.04, "valence_top_at": "near k = (0.08, 0, −0.25)", "conduction_bottom_at": "near k = (0, 0.42, 0)", "valence_spin_splitting_meV": 0, "valence_spin_splitting_coefficient_α_eV_Å": 0, "conduction_spin_splitting_meV": 0, "conduction_spin_splitting_coefficient_α_eV_Å": 0}, "ground_state": {"method": "r²SCAN", "program": "dft", "energy_above_hull_meV_per_atom": 0, "magnetic_order": "none"}, "notes_on_the_results": {"notes": ["Without the coupling, neither edge is a threefold level that lies clear of the other bands, so no split-off energy is given."]}, "run_times": {"this_property": ["r²SCAN+SOC single point with band energies (36 atoms, 24 k-points, with a search for the band edges over many further k-points): 21 s on 16 vCPUs (AMD EPYC)."]}}